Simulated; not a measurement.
{"formula": "Mg3HgSe4", "space_group": "Pmn2_1", "property": "point defect", "of": {"defect": "Hg on Mg's site", "site": ["Mg", "2a", 0, 0.1674, 0]}, "method": {"name": "DD-RSH-CAM supercell at one k-point, with the atoms held where r²SCAN+rVV10 left them after a search in PBEsol, and corrected for its size", "program": "VASP 6.6.1, with our DFT code for the band gap and the permittivities, and pydefect 0.10.1 for the correction", "known_error": "This sort of defect wasn't checked systematically, but donors' levels deeper than 0.1 eV were 0.4 eV from measured ones on average, and anion vacancies' 0.2 eV."}, "notes": ["Charges from +2 to −2 were calculated, in a supercell of 48 atoms whose images lie 10.1 Å apart. There, at one mean-value k-point, away from Γ, VASP relaxed 16 defect structures with PBEsol, and then, with r²SCAN+rVV10, the best at each charge that the defect held. A relaxation stops, often at its first step in the second functional, once it is predicted to gain under 4 meV more in the first or 8 meV in the second, and that gain is counted. One that runs out of steps may have up to 50 meV left. The size correction (after Kumagai and Oba) uses a static permittivity of 8.5 to 9.2 by axis. Of two sites it is on the one that is lowest at a charge of 0, by 0.00 eV in PBEsol. Its other charges were started only there, and on another site its levels may differ.", "An electron that might trap itself beside it wasn't sought. This Hg has no valence electron left to give once the defect's charge is 0, so at +2 the further holes are on the host's atoms. Only the nearest neighbours are listed, so longer bonds may be left out.", "The remaining notes are on the crystal's structure and ground state.", "The gap in r²SCAN+rVV10 is typically 20 to 30% too narrow, by our tests."], "caution": "Some of these results are doubtful; see the notes after them.", "structure": {"cell": {"a": 8.466, "b": 7.33, "c": 6.896}, "sites": [["Mg", "2a", 0, 0.1674, 0], ["Mg", "4b", 0.2496, 0.3337, 0.4996], ["Hg", "2a", 0, 0.833, 0.5028], ["Se", "2a", 0, 0.1767, 0.372], ["Se", "2a", 0, 0.8342, 0.8905], ["Se", "4b", 0.2425, 0.3378, 0.8718]], "relaxed_in": "r²SCAN+rVV10", "starting_structure": "a calculated one from the Alexandria database"}, "values": {"host_band_gap_eV": 3.29, "stable_charges": [2, 0], "further_charges_may_be_stable": true, "transition_levels": [{"charges": "+2/0", "above_valence_band_eV": 0.25, "below_conduction_band_eV": 3.04}]}, "ground_state": {"method": "r²SCAN+rVV10", "program": "our DFT code", "energy_above_hull_meV_per_atom": 30, "magnetic_order": "none"}, "notes_on_the_results": {"notes": ["VASP then ran DD-RSH-CAM on three of the defect's structures and on the perfect cell, with the atoms held. Those are the states that were stable in r²SCAN or might become so, and the hybrid hasn't tested any other charge. The valence-band top is the perfect cell's highest level, moved by r²SCAN's step from its k-point to the true top, and the gap of 3.3 eV is DD-RSH-CAM's by our DFT code. These values leave out spin–orbit coupling, which narrows the ground state's gap by 0.10 eV. DD-RSH-CAM's share of exact exchange falls from 100% at short range to 19% at long range, which is the inverse of the crystal's electronic permittivity, and is half way between at 0.4 Å.", "As the Fermi level rises through the gap, the defect's charge goes from +2 to 0. (+2/0) lies 0.25 eV above the valence-band top and 3.04 eV below the conduction-band bottom. It takes more than one electron at once, but there the charge +1 lies 0.09 eV higher, so near that a negative U isn't shown. No negative state was found to be stable in the gap.", "Counting from the valence-band top, the study from r²SCAN+rVV10's energies, in HSE06's gap of 2.6 eV, has (+1/0) at 0.15 eV. That puts (+1/0) 2.42 eV below HSE06's conduction-band bottom. That study's energy at a charge of +1 isn't plain r²SCAN's, whose self-interaction tends to spread a carrier. The trapped hole's energy is taken from its orbital, as calculated in the same structure without that carrier.", "At a charge of 0, it has 4 Se at 2.67 Å, where Mg had 4 Se at 2.56 Å. At a charge of +2, it has 4 Se at 2.50 to 3.00 Å, where Mg had 4 Se at 2.56 Å, and lies 1.0 Å off the site, and 2 Se atoms have moved 0.9 to 1.0 Å off their sites, and two Se have formed a bond of 2.43 Å.", "That near the valence-band top, and at so high a charge, (+2/0) may not lie in the gap at all, given the error of the correction for the cell's size."]}, "run_times": {"this_property": ["Our DFT code, r²SCAN DFPT permittivity and Born charges with their ground state (16 atoms, 36 k-points, further k-points of its own for the field's response): 64 s on 16 vCPUs (AMD EPYC).", "Our DFT code, RPA@r²SCAN dielectric matrix at one q-point with its ground state (16 atoms, 2 k-points, 1,785 empty bands, 150 eV screening cutoff): 73 s on 16 vCPUs (AMD EPYC).", "Our DFT code, DD-RSH-CAM single point (16 atoms, 36 k-points): 5.3 min on 16 vCPUs (AMD EPYC).", "Our DFT code, DD-RSH-CAM's screened stand-in single point with band energies (16 atoms, 36 k-points, bands at 1 k-point): 6.3 min on 16 vCPUs (AMD EPYC).", "Our DFT code, r²SCAN single point, 2 runs (16 atoms): 12 s (24 k-points) and 42 s (96 k-points) on 4 vCPUs (AMD EPYC).", "Our DFT code, r²SCAN single point with band energies (16 atoms, 24 k-points, bands at 54 k-points): 20 s on 16 vCPUs (AMD EPYC).", "Our DFT code, r²SCAN single point with band energies, 2 runs (16 atoms): 24 s (24 k-points, bands at 9 k-points) and 34 s (54 k-points, bands at 4 k-points) on 4 vCPUs (AMD EPYC).", "Our DFT code, HSE06 single point with band energies (16 atoms, 36 k-points, bands at 1 k-point): 3.1 min on 16 vCPUs (AMD EPYC).", "Our DFT code, r²SCAN DFPT Γ-point phonons, permittivity and Born charges with their ground state (16 atoms, 36 k-points, further k-points of its own for the field's response): 2.1 min on 16 vCPUs (AMD EPYC).", "pydefect, finite-size charge corrections, 19 runs: 2 to 4 s each on 4 vCPUs (AMD EPYC), summing to 54 s.", "Its runs, timed or not, include those on the perfect crystal, and the semilocal search for the defect's structures."]}}